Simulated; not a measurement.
{"material": "amorphous SiO₂/largely crystalline HfO₂ with an oxide layer of Ge, at 10.9×10¹⁴ cations/cm²", "family": "thinner and thicker dipole layers between amorphous silica and largely crystalline hafnia", "design": {"dopant": "Ge", "codopant": null, "share": 50, "cations": 12}, "added_cations_1e14_per_cm2": {"Ge": 10.88}, "method": "Learned potentials made this structure. NEP89 quenched the two films, and PET-MAD relaxed them, and then, with every mass set to 25 u, melted the middle of the stack at 5000 K, held it at 3200 K for 4.5 ps, cooled it to 1400 K in 9 ps and then to 100 K, and relaxed it. r²SCAN at 500 eV (PAW, Γ point, dipole correction) then relaxed it for up to 12 steps, towards 0.12 eV/Å. Atoms tagged 0 stayed where the potentials put them, and those tagged 2 moved as one body. The undoped stacks' and crystalline oxides' values were calculated beforehand in the DFT code, with the same PAW files. A threshold shift is the vacuum step of a blank, which is the same stack with a layer of HfO₂, less this stack's. The blank's layer has as many cations as this one. What HSE06 adds to the blank is taken from a blank with eight. No cell was tested for whether bonds still join the silica to the hafnia.", "check_against_measurements": "At this dose the method failed its check. With La, Al and Y, mean shifts from the blank were 0.37 V off, where predicting no shift gives 0.29, though the three came out in the measured order. From the stack with no layer, which wasn't the check's zero, they were 0.20 V off. The measured values were interpolated or scaled from other doses, and the other elements and quantities are unchecked at this one. No measured shift was compared for Ge.", "limits": "There is no silicon channel, gate metal or fixed charge, and the layer was put at the interface by hand. The potentials have no explicit long-range electrostatics. PET-MAD's energies favour large dipoles more than r²SCAN's do, so it probably exaggerates differences between layers. The slab's free faces can set its gap. The melt's height is fixed by an assumed volume for each oxide, which the added thickness mostly repeats.", "note": "This is one small glass. Its step scatters from glass to glass by 0.6 to 1.2 V, depending on the layer, so only the mean of many is a prediction. A state's shares are as the DFT code divides it among the atoms, and another division would give other shares.", "zero_of_the_shifts": "The blank only adds HfO₂ to HfO₂, which should shift nothing, yet its vacuum step lies 0.41 ± 0.05 V from that of the stack with no layer, for an unknown cause. So the zero of these shifts is unsure by about that much, and those from the blank were mostly more negative than the measured ones. This layer's mean shift is negative from the blank and positive from the stack with no layer, so the calculation doesn't show which way it moves a threshold.", "threshold_shift_of_all_cells_V": {"mean": -0.323, "standard_error": 0.074, "cells": 127, "mean_from_the_stack_with_no_layer": 0.088}, "r2SCAN": {"vacuum_step_hafnia_less_silica_eV": -1.273, "slab_gap_eV": 4.033, "highest_filled_state_shares": {"Si": 0.0, "O": 0.95, "Hf": 0.05, "Ge": 0.0}, "lowest_empty_state_shares": {"Si": 0.01, "O": 0.59, "Hf": 0.16, "Ge": 0.24}, "threshold_shift_V": -0.872, "largest_force_left_eV_per_angstrom": 0.065, "dopants": {"Ge": {"effective_coordination_number": 4.06, "oxygen_bond_angstrom": 1.758, "share_of_its_oxygens_on_Si": 0.17, "share_of_its_oxygens_on_Hf": 0.56}}, "Si_O_Si_bridges": 45, "oxygens_on_one_Si": 6, "O_O_bonds": 0}, "structure_from_the_learned_potentials": {"cell_angstrom": [10.5, 10.5, 30.0], "elements": "Si O O Si O O Si O O O O O O O O O O O Si Si O Si O O O O Si Si O O Si O O Si Si O Si O Si Si O O O O Si Si O O O O O O O Si Si O O O Si Si Si O O Si O O O Si O O O Si O Hf Hf O Hf O O O Hf O O Hf O O O O O O Hf Hf Hf O O O O Hf O Hf Hf O O Hf Hf O O Hf O Hf Hf O Hf O Hf O Hf O O O O O Hf O O Hf O O O Hf O O O O O O O O O O O Hf O Hf Ge Ge O O Ge O O Ge O O Ge Ge Ge O O O O O Ge O O Ge Ge O O O O O O Ge O Ge O O O O", "tags": "110110010111001001101111011001000100010100000111100100100011011010001010111222122112212221121211222211121221122221121111221122121121211221221112111111111111111111111111111111111111", "positions_angstrom": [[1.53, 0.544, 13.118], [3.271, 6.81, 9.506], [6.627, 9.704, 5.236], [9.78, 0.859, 10.884], [7.092, 5.944, 12.199], [6.718, 4.893, 7.43], [4.509, 2.993, 8.143], [5.875, 2.958, 9.027], [7.6, 8.615, 7.528], [0.439, 3.815, 12.947], [4.472, 5.925, 11.568], [6.944, 9.782, 9.708], [5.556, 5.339, 5.093], [1.045, 4.351, 5.754], [4.195, 10.115, 9.813], [8.348, 3.036, 8.094], [1.243, 9.675, 5.367], [7.646, 4.754, 9.946], [0.459, 6.148, 10.808], [0.204, 8.68, 6.144], [1.138, 0.043, 14.603], [3.119, 9.588, 10.922], [2.202, 1.977, 13.363], [0.321, 7.454, 9.891], [4.457, 6.346, 7.213], [8.247, 1.053, 11.37], [3.148, 5.834, 12.531], [7.862, 9.688, 6.313], [9.864, 2.401, 6.057], [0.493, 4.856, 9.847], [4.021, 10.445, 8.253], [7.293, 3.114, 5.645], [2.915, 6.08, 5.12], [0.773, 3.284, 9.706], [3.371, 5.82, 8.275], [4.822, 3.277, 6.564], [7.117, 3.914, 8.674], [9.85, 10.032, 9.932], [1.555, 5.878, 6.009], [4.49, 7.147, 10.506], [3.652, 4.265, 8.693], [3.831, 10.454, 5.132], [1.917, 5.953, 7.591], [3.85, 1.557, 8.342], [6.113, 4.17, 6.092], [1.906, 3.272, 12.474], [5.693, 7.513, 9.497], [9.542, 5.984, 11.579], [2.676, 10.241, 12.314], [1.891, 1.73, 5.986], [5.171, 9.845, 7.271], [1.923, 2.99, 10.856], [8.015, 0.734, 6.802], [0.844, 2.901, 6.49], [8.07, 6.014, 10.894], [9.223, 9.119, 5.635], [2.683, 10.059, 7.417], [0.941, 3.118, 8.104], [0.433, 8.954, 9.36], [7.093, 8.293, 9.075], [2.395, 0.167, 5.931], [2.632, 5.091, 18.494], [3.941, 8.314, 11.468], [8.362, 2.306, 6.623], [1.826, 9.471, 9.982], [4.749, 7.971, 5.214], [0.517, 7.113, 5.752], [4.431, 6.442, 5.598], [8.1, 7.313, 9.884], [0.293, 8.938, 7.751], [10.134, 2.214, 10.103], [5.069, 9.499, 5.672], [1.916, 7.234, 17.299], [5.954, 1.892, 20.558], [0.645, 1.556, 17.061], [3.717, 9.082, 23.088], [4.834, 7.334, 23.376], [6.199, 0.331, 24.849], [4.933, 3.989, 17.375], [3.715, 5.588, 23.088], [4.832, 0.333, 23.374], [0.508, 7.908, 14.731], [5.607, 8.071, 14.335], [7.498, 9.076, 24.477], [3.717, 2.085, 23.086], [9.548, 7.488, 21.343], [8.967, 5.58, 23.088], [6.243, 2.077, 22.89], [8.642, 0.327, 24.899], [9.925, 6.99, 17.193], [0.653, 5.253, 17.741], [2.249, 9.081, 24.481], [1.708, 1.239, 20.861], [3.393, 3.835, 24.9], [5.031, 1.633, 18.731], [5.311, 3.798, 21.106], [8.642, 3.825, 24.898], [4.832, 3.836, 23.374], [8.647, 7.329, 24.905], [7.494, 2.076, 24.475], [4.024, 9.041, 20.495], [8.408, 4.035, 13.977], [9.818, 3.613, 21.279], [2.246, 2.083, 24.476], [9.59, 5.529, 20.552], [0.95, 3.833, 24.85], [8.969, 9.076, 23.087], [0.96, 8.333, 18.762], [8.477, 6.866, 14.471], [10.086, 7.328, 23.38], [10.082, 3.828, 23.375], [0.998, 9.072, 22.897], [7.497, 5.578, 24.477], [0.62, 1.561, 19.253], [8.602, 9.285, 20.957], [3.398, 7.335, 24.907], [9.255, 2.081, 20.019], [7.702, 5.7, 20.159], [7.028, 2.042, 16.267], [2.143, 9.895, 20.237], [6.245, 9.075, 22.893], [6.205, 7.329, 24.85], [6.134, 5.539, 16.914], [2.84, 1.236, 17.381], [6.2, 3.832, 24.848], [2.246, 5.584, 24.48], [10.098, 0.41, 21.237], [0.993, 2.077, 22.892], [7.392, 2.868, 19.296], [3.371, 3.153, 18.247], [6.244, 5.578, 22.892], [7.697, 0.791, 20.682], [0.995, 5.577, 22.894], [1.503, 3.34, 17.259], [4.866, 7.364, 21.297], [3.393, 0.334, 24.899], [8.966, 2.076, 23.084], [7.032, 8.567, 19.964], [0.955, 7.328, 24.855], [0.951, 0.333, 24.85], [9.906, 4.297, 18.902], [5.862, 5.698, 20.674], [5.087, 6.153, 18.865], [10.083, 0.327, 23.375], [7.147, 10.218, 11.366], [7.818, 2.91, 17.548], [2.832, 7.648, 19.537], [2.927, 2.558, 20.135], [4.334, 0.351, 17.702], [4.516, 9.401, 18.615], [3.212, 6.66, 13.909], [4.09, 7.613, 15.032], [3.07, 4.279, 12.906], [10.285, 2.333, 15.417], [6.594, 9.294, 13.647], [9.872, 6.812, 15.473], [7.481, 5.531, 13.858], [0.862, 9.794, 17.135], [7.699, 8.817, 12.349], [5.833, 0.001, 12.54], [4.367, 6.766, 16.562], [9.422, 8.938, 19.081], [6.88, 0.318, 16.242], [7.52, 10.155, 17.708], [1.739, 6.24, 11.798], [7.735, 8.528, 18.334], [3.455, 6.637, 18.19], [7.167, 7.3, 17.313], [6.116, 5.431, 14.911], [0.088, 5.13, 15.53], [7.872, 4.532, 17.03], [9.244, 1.89, 17.871], [5.151, 0.08, 16.189], [1.422, 9.113, 15.58], [4.765, 0.342, 21.22], [10.055, 3.751, 14.457], [0.219, 0.643, 12.184], [3.152, 9.009, 15.465], [0.468, 6.512, 19.43], [7.593, 10.053, 14.867]]}, "structure_after_r2SCAN": {"cell_angstrom": [10.5, 10.5, 30.0], "elements": "Si O O Si O O Si O O O O O O O O O O O Si Si O Si O O O O Si Si O O Si O O Si Si O Si O Si Si O O O O Si Si O O O O O O O Si Si O O O Si Si Si O O Si O O O Si O O O Si O Hf Hf O Hf O O O Hf O O Hf O O O O O O Hf Hf Hf O O O O Hf O Hf Hf O O Hf Hf O O Hf O Hf Hf O Hf O Hf O Hf O O O O O Hf O O Hf O O O Hf O O O O O O O O O O O Hf O Hf Ge Ge O O Ge O O Ge O O Ge Ge Ge O O O O O Ge O O Ge Ge O O O O O O Ge O Ge O O O O", "tags": "110110010111001001101111011001000100010100000111100100100011011010001010111222122112212221121211222211121221122221121111221122121121211221221112111111111111111111111111111111111111", "positions_angstrom": [[1.502, 0.485, 13.183], [3.29, 6.834, 9.488], [6.627, 9.704, 5.236], [9.806, 0.748, 10.909], [7.029, 6.068, 12.056], [6.718, 4.893, 7.43], [4.509, 2.993, 8.143], [5.872, 2.965, 9.03], [7.6, 8.615, 7.528], [0.446, 3.742, 12.704], [4.454, 5.878, 11.514], [6.894, 9.82, 9.626], [5.556, 5.339, 5.093], [1.045, 4.351, 5.754], [4.146, 10.121, 9.823], [8.348, 3.036, 8.094], [1.243, 9.675, 5.367], [7.666, 4.77, 9.917], [0.444, 6.072, 10.778], [0.204, 8.68, 6.144], [1.157, 0.058, 14.726], [3.102, 9.548, 10.944], [2.195, 1.924, 13.335], [0.346, 7.328, 9.79], [4.457, 6.346, 7.213], [8.27, 1.065, 11.309], [3.134, 5.767, 12.468], [7.862, 9.688, 6.313], [9.864, 2.401, 6.057], [0.451, 4.728, 9.906], [4.021, 10.445, 8.253], [7.293, 3.114, 5.645], [2.915, 6.08, 5.12], [0.81, 3.183, 9.702], [3.371, 5.82, 8.275], [4.822, 3.277, 6.564], [7.117, 3.914, 8.674], [9.837, 9.888, 10.004], [1.555, 5.878, 6.009], [4.508, 7.136, 10.501], [3.652, 4.265, 8.693], [3.831, 10.454, 5.132], [1.917, 5.953, 7.591], [3.85, 1.557, 8.342], [6.113, 4.17, 6.092], [1.945, 3.183, 12.383], [5.723, 7.498, 9.509], [9.522, 6.007, 11.551], [2.616, 10.151, 12.352], [1.891, 1.73, 5.986], [5.171, 9.845, 7.271], [2.029, 2.886, 10.774], [8.015, 0.734, 6.802], [0.844, 2.901, 6.49], [8.074, 6.062, 10.815], [9.223, 9.119, 5.635], [2.683, 10.059, 7.417], [0.941, 3.118, 8.104], [0.43, 8.862, 9.36], [7.089, 8.31, 9.054], [2.395, 0.167, 5.931], [2.606, 5.119, 18.008], [3.988, 8.306, 11.475], [8.362, 2.306, 6.623], [1.814, 9.37, 10.01], [4.749, 7.971, 5.214], [0.517, 7.113, 5.752], [4.431, 6.442, 5.598], [8.145, 7.341, 9.798], [0.293, 8.938, 7.751], [10.25, 2.033, 10.067], [5.069, 9.499, 5.672], [1.933, 7.497, 17.038], [5.98, 1.854, 20.218], [0.655, 1.475, 16.659], [3.774, 9.038, 22.772], [4.892, 7.29, 23.061], [6.257, 0.287, 24.533], [4.964, 3.956, 17.142], [3.773, 5.543, 22.772], [4.89, 0.288, 23.058], [0.488, 7.978, 14.574], [5.655, 8.017, 14.134], [7.555, 9.032, 24.161], [3.774, 2.041, 22.77], [9.614, 7.467, 21.02], [9.025, 5.536, 22.772], [6.301, 2.033, 22.574], [8.699, 0.282, 24.583], [9.912, 6.899, 16.932], [0.583, 5.187, 17.428], [2.307, 9.037, 24.165], [1.736, 1.221, 20.532], [3.45, 3.79, 24.584], [5.028, 1.573, 18.418], [5.348, 3.746, 20.802], [8.699, 3.781, 24.582], [4.889, 3.791, 23.058], [8.704, 7.284, 24.589], [7.552, 2.032, 24.159], [4.116, 8.991, 20.164], [8.372, 4.08, 13.67], [9.873, 3.578, 20.97], [2.304, 2.039, 24.16], [9.618, 5.503, 20.249], [1.008, 3.789, 24.534], [9.026, 9.032, 22.772], [0.962, 8.367, 18.68], [8.415, 6.893, 14.292], [10.143, 7.284, 23.064], [10.139, 3.784, 23.059], [1.055, 9.027, 22.581], [7.554, 5.533, 24.161], [0.648, 1.518, 18.943], [8.551, 9.277, 20.692], [3.456, 7.291, 24.591], [9.302, 2.055, 19.692], [7.725, 5.678, 19.859], [7.068, 2.062, 15.961], [2.195, 9.857, 19.962], [6.303, 9.03, 22.577], [6.262, 7.284, 24.535], [6.128, 5.518, 16.694], [2.86, 1.227, 17.025], [6.258, 3.787, 24.533], [2.304, 5.539, 24.164], [10.131, 0.355, 20.922], [1.051, 2.032, 22.576], [7.426, 2.828, 18.978], [3.343, 3.135, 17.903], [6.302, 5.534, 22.576], [7.723, 0.765, 20.394], [1.052, 5.533, 22.579], [1.459, 3.279, 16.94], [4.906, 7.312, 21.003], [3.45, 0.29, 24.583], [9.024, 2.031, 22.769], [6.944, 8.587, 19.708], [1.013, 7.283, 24.54], [1.008, 0.289, 24.534], [9.877, 4.223, 18.605], [5.885, 5.648, 20.384], [5.065, 6.12, 18.607], [10.14, 0.283, 23.059], [7.131, 10.272, 11.269], [7.883, 2.913, 17.237], [2.844, 7.569, 19.335], [2.927, 2.568, 19.794], [4.337, 0.323, 17.351], [4.449, 9.344, 18.242], [3.185, 6.614, 13.829], [4.121, 7.647, 14.823], [3.07, 4.215, 12.854], [10.194, 2.322, 15.102], [6.645, 9.269, 13.506], [9.856, 6.817, 15.214], [7.421, 5.559, 13.679], [0.848, 9.775, 17.092], [7.721, 8.842, 12.178], [5.846, 0.019, 12.472], [4.383, 6.788, 16.34], [9.357, 8.893, 18.831], [6.916, 0.345, 15.997], [7.441, 10.185, 17.511], [1.731, 6.19, 11.745], [7.674, 8.542, 18.085], [3.449, 6.672, 17.911], [7.146, 7.301, 17.066], [6.05, 5.398, 14.7], [0.083, 5.129, 15.207], [7.901, 4.545, 16.734], [9.275, 1.845, 17.544], [5.194, 0.097, 15.852], [1.487, 8.96, 15.628], [4.8, 0.298, 20.899], [10.0, 3.751, 14.173], [0.174, 0.554, 12.262], [3.187, 9.055, 15.204], [0.511, 6.435, 19.112], [7.687, 9.991, 14.708]]}, "run_times": ["melt and quench of 2 cells with the learned potential PET-MAD, 64 runs (180 atoms): 3,212 to 9,440 s each on 4 vCPUs (AMD EPYC, Intel Xeon).", "r²SCAN relaxation, 128 runs (180 atoms): 86 to 940 s each on 16 vCPUs (AMD EPYC, Intel Xeon).", "HSE06 single point, 4 runs (180 atoms): 495 to 1,134 s each on 16 vCPUs (AMD EPYC)."]}